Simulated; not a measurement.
{"formula": "Hg2As3Br", "space_group": "C2/c", "property": "Seebeck coefficient against doping and temperature", "of": {"carriers": "electrons"}, "method": {"name": "Boltzmann equation at a constant relaxation time, on HSE06's bands with spin–orbit coupling, as our own script fitted them to its levels and r²SCAN's", "program": "The DFT code and BoltzTraP2 26.3.1", "known_error": "In our only tests with gaps over 1 eV in r²SCAN, on three oxides and TiCoSb, whose gaps reach 2.2 eV, it fell short of all 14 measured coefficients, typically by a third. Our checks add no k-points between the lines that a note describes, so a value can occasionally be off by several times what they show, above all where many bands cross near an edge, as in a supercell."}, "notes": ["Each mass is that of one parabolic band with as many electrons and the same conductivity or Seebeck coefficient.", "The values without an axis are for grains of all orientations side by side. In so low a symmetry the axes are the conductivity's principal ones, which are found anew at each doping and temperature.", "While one sign of carrier conducts, the coefficient depends on how the relaxation time changes with energy, and not on its length. The second set of values has scattering in proportion to the density of states, which in doped crystals missed measurements by more, nearly always falling short, and sometimes had the wrong sign.", "Doping only moves the Fermi level in the static crystal's bands, which is crude at 10²¹ per cm³. Phonon drag and polarons are left out, and whether the crystal can be so doped or so heated isn't calculated.", "The remaining notes are on the crystal's structure and ground state.", "Without spin–orbit coupling, a narrow gap in r²SCAN+rVV10 of a compound of Sb, Te, Hg or Tl can be too wide as well as too narrow."], "caution": "The crystal's structure or ground state is in some doubt; see the notes after the results.", "values": {"net_doping_per_cm3": [1e+18, 1e+19, 1e+20, 1e+21], "seebeck_coefficient_microvolt_per_K": {"300 K": [-435, -243, -98, -27], "600 K": [-543, -348, -172, -52], "900 K": [-607, -410, -223, -75]}, "seebeck_coefficient_with_scattering_by_density_of_states_microvolt_per_K": {"300 K": [-380, -189, -49, 1], "600 K": [-471, -276, -105, -2], "900 K": [-529, -332, -148, -14]}, "seebeck_coefficient_by_axis_microvolt_per_K": {"best conducting": {"300 K": [-432, -240, -93, -28], "600 K": [-536, -340, -164, -55], "900 K": [-599, -402, -216, -80]}, "second": {"300 K": [-436, -244, -97, -31], "600 K": [-540, -344, -166, -42], "900 K": [-598, -401, -213, -62]}, "third": {"300 K": [-439, -249, -116, -21], "600 K": [-568, -373, -199, -58], "900 K": [-637, -440, -251, -81]}}, "conductivity_over_relaxation_time_1e18_per_ohm_m_s": {"300 K": [0.078, 0.77, 7.3, 55], "600 K": [0.073, 0.72, 7.0, 51], "900 K": [0.067, 0.67, 6.4, 47]}, "conductivity_over_relaxation_time_by_axis_1e18_per_ohm_m_s": {"best conducting": {"300 K": [0.11, 1.1, 10, 68], "600 K": [0.1, 1.0, 9.4, 65], "900 K": [0.09, 0.9, 8.5, 60]}, "second": {"300 K": [0.081, 0.81, 7.6, 48], "600 K": [0.075, 0.75, 7.1, 45], "900 K": [0.067, 0.67, 6.3, 41]}, "third": {"300 K": [0.039, 0.39, 4.0, 48], "600 K": [0.041, 0.41, 4.3, 45], "900 K": [0.043, 0.43, 4.4, 41]}}, "undoped_seebeck_coefficient_microvolt_per_K": {"900 K": -327}, "undoped_seebeck_coefficient_with_scattering_by_density_of_states_microvolt_per_K": {"900 K": -655}, "undoped_seebeck_coefficient_by_axis_microvolt_per_K": {"best conducting": {"900 K": -366}, "second": {"900 K": -435}, "third": {"900 K": -130}}, "undoped_conductivity_over_relaxation_time_1e18_per_ohm_m_s": {"900 K": 0.0013}, "undoped_conductivity_over_relaxation_time_by_axis_1e18_per_ohm_m_s": {"best conducting": {"900 K": 0.0017}, "second": {"900 K": 0.0012}, "third": {"900 K": 0.001}}, "undoped_carriers_of_each_sign_per_cm3": {"900 K": 1.4e+16}, "fermi_level_above_the_conduction_band_bottom_eV": {"300 K": [-0.06, 0.0, 0.11, 0.39], "600 K": [-0.19, -0.07, 0.08, 0.37], "900 K": [-0.34, -0.16, 0.04, 0.35]}, "conductivity_mass_in_electron_masses": {"300 K": [0.36, 0.36, 0.39, 0.52], "600 K": [0.39, 0.39, 0.41, 0.55], "900 K": [0.42, 0.42, 0.44, 0.6]}, "seebeck_mass_in_electron_masses": {"300 K": [0.63, 0.64, 0.76, 0.89], "600 K": [0.74, 0.74, 0.81, 0.88], "900 K": [0.8, 0.81, 0.84, 0.87]}, "highest_power_factor_over_relaxation_time_1e10_W_per_m_K2_s": {"300 K": 7.2, "600 K": 23, "900 K": 38}, "doping_at_that_power_factor_per_cm3": {"300 K": 2e+20, "600 K": 2e+20, "900 K": 3e+20}, "seebeck_coefficient_at_that_power_factor_microvolt_per_K": {"300 K": -80, "600 K": -119, "900 K": -145}, "with_a_coefficient_of_at_least_100_microvolt_per_K": {"highest_power_factor_over_relaxation_time_1e10_W_per_m_K2_s": {"300 K": 7.0}, "doping_at_that_power_factor_per_cm3": {"300 K": 9e+19}, "seebeck_coefficient_at_that_power_factor_microvolt_per_K": {"300 K": -102}}, "gap_of_these_bands_eV": 1.45}, "structure": {"cell": {"a": 8.121, "b": 9.32, "c": 8.171, "beta": 99.25}, "sites": [["Hg", "8f", 0.2213, 0.1321, 0.1538], ["As", "4e", 0, 0.295, 0.25], ["As", "8f", 0.1292, 0.4387, 0.4855], ["Br", "4e", 0, 0.8653, 0.25]], "relaxed_in": "r²SCAN+rVV10", "starting_structure": "a calculated one from the Materials Project"}, "ground_state": {"method": "r²SCAN+rVV10", "program": "dft", "energy_above_hull_meV_per_atom": 0, "magnetic_order": "none"}, "notes_on_the_results": {"notes": ["The bands are r²SCAN's, corrected by a fit to HSE06's own levels at 37 k-points. Near the edges the fit misses a point that is left out of it by about 5 meV, on average.", "The bands have a gap of 1.45 eV, against a gap of 1.18 eV in r²SCAN with spin–orbit coupling.", "Within 0.3 eV of their bottom, the conduction bands have minima at a point near k = (0, 0.57, 0) (2 valleys) and at a point near k = (0.53, 0, 0.37) (2 valleys, 0.10 eV higher). Here k is in the reciprocal axes of the conventional cell. Valleys with a barrier of under 15 meV between them count as one. Where two bands cross, the interpolation can make the crossing look like a valley.", "The sums count the calculated bands' states within 1.2 eV of the band edges, with BoltzTraP2's limit on the Fermi function's argument (fd._FD_XMAX) set to 60. For the second set, our script finds the mean squared velocity at each energy in bins of 0.005 meV, on up to eight randomly shifted k-meshes.", "BoltzTraP2 interpolated the bands from 1,444 k-points that symmetry leaves distinct, and misses further points near the edges by about 1 meV. The crystal's lattice planes lie up to 8.1 Å apart, so each k-point near a band edge was put on a line of 12 across the zone, at right angles to those planes. As a check, the sums were repeated with lines of half as many, and with a Fourier series that is smoother from one line to the next, each time with other random shifts. That changes the given tables of Seebeck coefficients and conductivities by 5% or less, with a coefficient's size taken as at least 86 μV/K and at most 500.", "The undoped values hang on the gap, and the coefficient above all on the assumption that electrons and holes have the same relaxation time. At 900 K they hold only for a perfect crystal, since a real one's defects can outnumber so few carriers. At 300 and 600 K so few carriers cross the gap that they aren't given.", "The highest power factor is sought among the dopings of 10¹⁷ to 10²¹ per cm³ that give the coefficient the carriers' own sign, and leave the Fermi level within 0.5 eV of the gap. At 300 K its coefficient is under 100 μV/K in size, so the carriers' own conduction of heat would leave a poor thermoelectric.", "The remaining notes are on the crystal's structure and ground state.", "Learned potentials relaxed some other structures of this formula and put them higher, and DFT didn't calculate them, so one may still be lower."]}, "run_times": {"this_property": ["r²SCAN single point, 2 runs (12 atoms): 11 s (32 k-points) and 27 s (147 k-points) on 4 vCPUs (AMD EPYC).", "r²SCAN single point with band energies, 3 runs (12 atoms, 32 k-points): from 8 s (bands at 55 k-points) to 11 s (bands at 72 k-points) on 16 vCPUs (AMD EPYC), summing to 28 s.", "r²SCAN+SOC single point with band energies, 11 runs (12 atoms, 32 k-points): from 8 s (bands at 4 k-points) to 57 s (bands at 67 k-points) on 16 vCPUs, summing to 5.9 min.", "Gaussian-process model of a hybrid's correction to the bands, 3 runs: 1 to 2 s each on 4 vCPUs (AMD EPYC), summing to 5 s.", "HSE06+SOC single point with band energies, 4 runs (12 atoms, 16 k-points, light settings): from 89 s (bands at 6 k-points) to 4.0 min (bands at 9 k-points) on 32 vCPUs (Intel Xeon), summing to 9.1 min.", "r²SCAN+SOC single point with band energies, 12 runs (12 atoms, 32 k-points): from 33 s (bands at 80 k-points) to 2.9 min (bands at 79 k-points) on 16 vCPUs (Intel Xeon), summing to 17 min.", "BoltzTraP2, band interpolation and Boltzmann transport, 3 runs (12 atoms, 9 bands): from 18 s (1,444 irreducible k-points) to 20 s (1,150 irreducible k-points) on 4 vCPUs (AMD EPYC), summing to 56 s.", "BoltzTraP2, band interpolation and search for valleys (12 atoms, 9 bands, 497 irreducible k-points): 6 s on 4 vCPUs (AMD EPYC).", "Together these used 11 vCPU-hours."]}}